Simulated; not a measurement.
{"formula": "CsRb2Ba2Br7", "space_group": "Imm2", "property": "effective masses", "method": {"name": "r²SCAN+rVV10 without spin–orbit coupling or phonons, as the bare bands' conductivity masses, averaged over each edge's carriers at 300 K", "program": "The DFT code and BoltzTraP2 26.3.1", "known_error": "We have no test on bands as narrow as its holes', whose masses depend strongly on the functional, and whose real carriers often hop as small polarons, while in our tests the electrons' masses of 12 semiconductors were 8% off HSE06's."}, "notes": ["A carrier's mass is the harmonic mean over directions.", "The distance to the next band is the least at one k-point, among the states within 0.1 eV of the edge.", "Values are capped at 50 mₑ. A heavier mass is only rough, and the interpolation's noise can make it far too light.", "Coordinates of k are in the reciprocal axes of the conventional cell.", "The remaining notes are on the crystal's structure and ground state.", "The gap of a halide in r²SCAN+rVV10 is typically 25 to 35% too narrow, by our tests."], "caution": "The crystal's structure or ground state is in some doubt; see the notes after the results.", "values": {"electron_mass_mₑ": 0.47, "electron_masses_by_direction_mₑ": {"along a": 0.47, "along c": 0.47, "along b": 0.49}, "electron_density_of_states_mass_mₑ": 0.46, "effective_density_of_conduction_states_at_300_K_per_cm3": 7.9e+18, "conduction_bottom_at": "Γ", "distance_to_the_next_conduction_band_eV": 0.55, "hole_mass_mₑ": 3.5, "hole_masses_by_direction_mₑ": {"along a": 2.1, "along c": 2.6, "along b": "over 50"}, "hole_density_of_states_mass_mₑ": 5.6, "effective_density_of_valence_states_at_300_K_per_cm3": 3.3e+20, "valence_top_at": "zone-boundary point k = (0.5, 0, 0.5)", "distance_to_the_next_valence_band_eV": 0.0}, "structure": {"cell": {"a": 6.528, "b": 26.142, "c": 6.42}, "sites": [["Cs", "2a", 0, 0, 0], ["Rb", "4d", 0, 0.2405, 0.4082], ["Ba", "4d", 0, 0.3862, 0.9188], ["Br", "2b", 0, 0.5, 0.7723], ["Br", "4d", 0, 0.1045, 0.4204], ["Br", "4d", 0, 0.265, 0.908], ["Br", "4d", 0, 0.3751, 0.4145]], "relaxed_in": "r²SCAN+rVV10", "starting_structure": "a calculated one from the Alexandria database"}, "ground_state": {"method": "r²SCAN+rVV10", "program": "dft", "energy_above_hull_meV_per_atom": 115, "magnetic_order": "none"}, "notes_on_the_results": {"notes": ["Holes, whose edge lies at the zone-boundary point k = (0.5, 0, 0.5): 2.11 mₑ along a, 2.64 along c and 360 along b, with a harmonic mean of 3.51. Their density-of-states mass, with all bands and valleys, is 5.57 mₑ. At the edge's own wavevector, the next band lies 0.01 eV lower. Among the states within 0.1 eV of the edge, that vertical distance falls to zero.", "The remaining notes are on the crystal's structure and ground state.", "The crystal's relaxation moved far from the starting structure."]}, "run_times": {"this_property": ["r²SCAN+rVV10 single point with band energies, 5 runs (12 atoms, 24 k-points): from 14 s (bands at 27 k-points) to 71 s (bands at 320 k-points) on 16 vCPUs (Intel Xeon), summing to 3.8 min.", "r²SCAN+rVV10 single point with band energies (12 atoms, 24 k-points, bands at 4 k-points): 18 s on 4 vCPUs (Intel Xeon).", "BoltzTraP2, band interpolation and Boltzmann transport (12 atoms, 10 bands, 294 irreducible k-points): 6 s on 4 vCPUs (AMD EPYC).", "Together these used 63 vCPU-minutes."]}}